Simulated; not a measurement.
{"fragment": "CH3C(CH2)C(CH3)CH2O", "formula": "C6H10O", "face": "Ru(10-15)", "about": "Part of a network of reactions for the thermal atomic layer deposition of Ru on itself. The slab was cut from the crystal at rev-vdW-DF2's lattice (a = 2.711, c = 4.276 Å), and is 7.2 Å thick, with its lowest 50% of atoms held. It has narrow (0001) terraces, between steps of both close-packed sorts. In rev-vdW-DF2's tests of this slab with Cl, CO and an adatom, a finer k-mesh than the energies' moved an energy of adsorption by up to 0.01 eV (0.6%), a wider cell (where the site was the same) by 0.01 eV (0.6%), and more held layers by 0.13 eV (7.0%), where the percentages are of those energies' mean size.", "method": "Plane-wave PAW DFT. rev-vdW-DF2 made the structures and vibrations, from starts that learned potentials proposed, and r²SCAN+rVV10, optB88-vdW and RPBE are single points on those structures. optB88-vdW is close kin to rev-vdW-DF2, so their agreement shows little, and RPBE has no dispersion, so it binds large fragments too weakly. A star marks what is adsorbed. Each fragment is alone in its cell on a clean face, where a film that grows is crowded and rough. Energies are electronic, with no zero-point energy unless they say so. The slab is Ru80, with its lowest 40 atoms held, in a cell of 1.35 nm² by 25 Å, with a dipole correction. Its k-mesh is 2×2 shifted for structures and 3×3 for energies, which are extrapolated from a Gaussian smearing of 0.2 eV. Each energy had a search for lower electronic states. rev-vdW-DF2's also tested for a magnet, and the other methods have spin only where it found one. Free molecules and solids were relaxed in rev-vdW-DF2 too, in cells and meshes of their own, and each method has one cutoff for them and the slab. Atoms count as bonded within 1.22 times the sum of their covalent radii plus 0.1 Å, and hollows of different stacking aren't told apart. Wavenumbers are with the slab held still, so by the reduced mass the stretch of a bond to one of its atoms is too low, by up to about half where that atom is much the lighter.", "search": "The learned potential PET-MAD relaxed 112 starts, which were made by docking it at random sites. It then tried 96 changes to the lowest. Another learned potential relaxed 144 more starts. DFT relaxed 6 of the proposed structures. Its state came from none of those searches' starts, but from a second search or a saddle's descent.", "known_errors": ["Against 9 binding energies of H, O and small molecules on Ru, Rh and Ir, derived from measurements, the mean absolute error was 0.33 eV (29% of the mean size) in rev-vdW-DF2, 0.49 (43%) in r²SCAN+rVV10, 0.33 (29%) in optB88-vdW and 0.29 (25%) in RPBE. In rev-vdW-DF2, all of them were too strong. RPBE's error is mostly that of NH₃ and two alkanes, which it binds too weakly or not at all. In rev-vdW-DF2, 7 differences between them of over 0.2 eV (0.61 on average) were 25% off, and 100% had the right sign. So rev-vdW-DF2 missed our pass mark (0.2 eV and 25%, with differences under 50% off and 85% right in sign). Trends between faces are barely tested. No measured case had a halogen, a precursor or a large ligand, or was on Mo or a compound.", "A random 75 early fragments were searched again, about three times as hard and from another seed. In rev-vdW-DF2 that found a state over 0.1 eV lower (3% of a mean formation energy) in 6 of them, by at most 0.8 eV. The larger ones among them had had about 50 to 65 starts on PET-MAD, where later ones have 112."], "first_starts_that_became_something_else_on_PET-MAD": {"CH3C(CH2)C(CH3)CHO* + H*": 24, "cyclo[C(C(CH2)(CH3))(CH3)CH2O]*": 3, "CH3C(CH2)C(CH3)CO* + 2 H*": 2, "cyclo[C(CH3)C(CH3)CH2OCH2]*": 2, "others": 1}, "formation_energy_eV": {"reaction": "6 CH4(g) + H2O(g) → CH3C(CH2)C(CH3)CH2O* + 8 H2(g)", "rev-vdW-DF2": 3.13, "r²SCAN+rVV10": 3.5, "optB88-vdW": 3.03, "RPBE": 5.59, "range": "2.56 eV, 67% of their mean size (0.47 eV without RPBE)", "signs": "agree"}, "in_rev-vdW-DF2": {"bonded": "C to 1 Ru (×3); O to 1 Ru", "bonds_to_the_slab_Å": {"C1–Ru(s)": [2.13], "C4–Ru(s)": [2.46], "C9–Ru(s)": [2.16], "O17–Ru(s)": [1.91]}, "own_bonds_Å": {"C1–C4": 1.45, "C4–C5": 1.52, "C4–C9": 1.45, "C9–C10": 1.52, "C9–C14": 1.53, "C14–O17": 1.43}, "bader_charge_e": -0.66, "bader_charges_e": {"C1": -0.18, "C4": -0.09, "C5": 0.02, "C9": -0.12, "C10": 0.01, "C14": 0.5, "O17": -0.95}, "work_function_eV": {"clean": 4.87, "with_it": 4.47}, "d_band_centre_of_the_bonded_atoms_when_clean_eV": -1.32, "largest_move_of_a_slab_atom_Å": 0.09, "wavenumbers_cm-1": "55 72 92 155 169 198 212 230 290 315 352 387 420 429 486 491 573 636 721 846 888 909 940 964 971 1007 1011 1107 1125 1205 1242 1302 1339 1347 1354 1400 1416 1417 1428 1438 1446 2854 2888 2912 2959 2972 2985 2994 3007 3026 3065", "poses_and_their_eV_above_it_on_the_structures_mesh": [["C to 1 Ru (×3); O to 1 Ru", 0.0], ["C to 1 Ru (×3); O to 2 Ru", 0.1], ["C to 1 Ru (×3); O to 2 Ru", 0.2], ["C to 1 Ru (×2); C to 2 Ru; O to 2 Ru", 0.22], ["C to 2 Ru; C to 1 Ru (×2); O to 1 Ru", 0.39], ["C to 1 Ru (×3); O to 2 Ru", 0.47]], "structure_Å": "C1 0.00 0.00 1.94; H2 -1.09 -0.12 1.98; H3 0.54 -0.78 2.50; C4 0.56 1.34 2.06; C5 1.96 1.42 2.62; H6 2.52 0.50 2.40; H7 2.55 2.26 2.24; H8 1.90 1.52 3.72; C9 -0.27 2.53 1.97; C10 -1.78 2.40 2.13; H11 -2.02 2.18 3.19; H12 -2.22 1.60 1.51; H13 -2.27 3.34 1.85; C14 0.23 3.84 2.56; H15 -0.16 3.96 3.59; H16 1.33 3.87 2.61; O17 -0.22 4.98 1.82; Ru(s) 0.63 -0.15 -0.09; Ru(s) 0.33 2.52 -0.09; Ru(s) 0.00 5.18 -0.06"}, "run_times": ["a search for a fragment's poses with the learned potential PET-MAD (97 atoms): 877 s on 16 vCPUs (AMD EPYC).", "relaxations with a learned potential, and not DFT (97 atoms): 31 s on one shared H100.", "rev-vdW-DF2 relaxation of a slab, 7 runs (80 to 97 atoms): 45 to 613 s each on 16 vCPUs (AMD EPYC, Intel Xeon).", "rev-vdW-DF2 single point on a slab, with a search for lower electronic states, 4 runs (80 to 97 atoms): 31 to 1,381 s each on 16 vCPUs (AMD EPYC, Intel Xeon).", "r²SCAN+rVV10 single point on a slab, with a search for lower electronic states, 2 runs (80 to 97 atoms): 170 to 747 s each on 16 vCPUs (AMD EPYC, Intel Xeon).", "optB88-vdW single point on a slab, with a search for lower electronic states, 2 runs (80 to 97 atoms): 45 to 82 s each on 16 vCPUs (AMD EPYC).", "RPBE single point on a slab, with a search for lower electronic states, 2 runs (80 to 97 atoms): 39 to 57 s each on 16 vCPUs (AMD EPYC).", "rev-vdW-DF2 force constants of an adsorbate by finite differences in the DFT code, 3 runs (97 atoms): 873 to 1,537 s each on 16 vCPUs (AMD EPYC, Intel Xeon)."]}